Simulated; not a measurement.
{"formula": "Cd2AuGaTe4", "space_group": "I-42m", "property": "refractive index and optical absorption", "method": {"name": "r²SCAN+rVV10 by independent particles, moved to HSE06's gap, without excitons, local fields, phonons or spin–orbit coupling", "program": "dft", "known_error": "In our tests on 54 crystals with direct gaps over 1.2 eV, it missed the refractive index measured below the gap by 3% on average, while Abbe numbers were about a quarter too high, and absorption near the edge was often only half the measured."}, "notes": ["The remaining notes are on the crystal's structure and ground state.", "The ground state's two gaps alone don't show whether spin–orbit coupling has inverted the bands.", "Without spin–orbit coupling, a narrow gap in r²SCAN+rVV10 of a compound of Sb, Te, Hg or Tl can be too wide as well as too narrow.", "With spin–orbit coupling a gap in r²SCAN+rVV10 is usually too narrow, unless the bands are inverted, so it needn't be nearer the real one than the gap without."], "caution": "Some of these results are doubtful; see the notes after them.", "structure": {"cell": {"a": 6.36, "c": 12.644}, "sites": [["Au", "2a", 0, 0, 0], ["Cd", "4d", 0, 0.5, 0.25], ["Ga", "2b", 0, 0, 0.5], ["Te", "8i", 0.2571, 0.2571, 0.1168]], "relaxed_in": "r²SCAN+rVV10", "starting_structure": "a guess, made by putting other elements into a known structure and scaling its cell"}, "values": {"refractive_index_at_long_wavelengths": 3.09, "electronic_permittivity": 9.56, "refractive_index_at_589_nm": 3.65, "refractive_index_at_589_nm_by_polarisation": {"across c": 3.7, "along c": 3.54}, "birefringence_at_long_wavelengths": 0.043, "birefringence_at_589_nm": 0.158, "abbe_number": null, "onset_of_direct_absorption_at_1_per_μm_eV": 1.0, "onset_above_band_gap_eV": 0.12, "onset_of_direct_absorption_at_10_per_μm_eV": 2.11, "direct_absorption_at_589_nm_per_μm": 9.8, "efficiency_of_an_ideal_solar_cell_0.5_μm_thick_by_direct_absorption_percent": 26.4}, "ground_state": {"method": "r²SCAN+rVV10", "program": "dft", "energy_above_hull_meV_per_atom": 42, "magnetic_order": "none"}, "notes_on_the_results": {"notes": ["Every transition is moved up by 0.45 eV, which makes the least direct gap 0.88 eV, as in HSE06. That is also its band gap.", "The transition across r²SCAN+rVV10's least direct gap, at Γ, is allowed: its Kane energy 2|p|²/m is 3.25 eV, as a mean over polarisations (0.00 across c and 9.8 along c). Another strong transition lies only 0.11 eV higher, and isn't counted.", "Some polarisation reaches 1 per μm at 0.91 eV, and at 1.03 eV all of them do, a spread of 0.12 eV. By axis, it is first reached at 1.03 eV across c and 0.91 eV along c.", "Up to 8 eV, the mean ε₂, smoothed by 0.1 eV, has peaks of 11 at 2.5 eV, 12 at 4.8 eV and 11 at 5.4 eV.", "Light of 589 nm lies above the direct gap, so the index there is the real part of a complex one, which we haven't tested and which can change fast with the wavelength. The mean index doesn't rise from 656 nm to 486, where it is 3.47 and 3.40, so it has no Abbe number.", "Sunlight (AM1.5G) offers 52.1 mA/cm² above the band gap of 0.88 eV, of which a film 500 nm thick on a mirror, with no reflection at its front, absorbs 48.4. With only the radiative loss of a perfect absorber with that gap, a film's efficiency would be 26.4%. That is as uncertain as the absorption near the edge.", "The shift exceeds the gap that it corrects, so the strength of the absorption near the edge is uncertain. If p, d or f levels of Au and Te form a band edge, spin–orbit coupling mixes them, which can shrink the spread between polarisations.", "Spin–orbit coupling, which is left out, narrows the least direct gap by 0.23 eV, and may move the onsets by as much. The absorption at 589 nm could then be much stronger.", "The onsets share the error of HSE06's gap. In our tests on 27 semiconductors to which it gave under 1 eV, HSE06 missed the measured gap by 0.2 eV on average."]}, "run_times": {"this_property": ["HSE06 single point (8 atoms, 75 k-points): 36 s on 16 vCPUs (Intel Xeon).", "r²SCAN+rVV10 single point with independent-particle optics (8 atoms, 147 k-points, 113 bands, k·p interpolation between the k-points): 83 s on 4 vCPUs (Intel Xeon).", "r²SCAN+rVV10 single point with independent-particle optics (8 atoms, 147 k-points, 1 k-point for the optics, 12 empty bands): 58 s on 4 vCPUs (Intel Xeon).", "Together these used 19 vCPU-minutes."]}}